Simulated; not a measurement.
{"material": "amorphous In₃₅Zn₂₆W₂₀Sn₁₉ oxide", "nominal_atomic_percent": {"In": 12.66, "O": 63.83, "Sn": 6.87, "W": 7.23, "Zn": 9.4}, "how_its_cells_were_made": "The learned potential PET-MAD-S 1.6 cooled 6 melts of about 100 atoms (starting temperature 2800 to 4100 K) at 62 to 89 K/ps, with its pressure corrected to DFT's, to 45% of their starting temperature, and then to 300 K in a few ps. VASP, in r²SCAN+rVV10 without spin, then relaxed each glass's atoms and volume at 0 K. Springs kept the hot anions from pairing. So fast a quench leaves more disorder than a real glass has, and the composition may really crystallise or unmix.", "cell": "Number 3 of 6. One cell's values scatter about the glass's.", "atoms_in_the_cell": {"In": 14, "O": 66, "Sn": 7, "W": 7, "Zn": 10}, "structure": {"method": "A learned potential's quench, last relaxed in r²SCAN+rVV10 by our DFT code.", "cubic_cell_side_angstrom": 11.053, "positions_angstrom": {"In": [[6.71, 9.75, 0.53], [3.17, 7.08, 0.16], [1.38, 6.28, 5.96], [10.35, 5.19, 0.2], [10.52, 10.88, 1.35], [7.45, 4.54, 5.41], [7.87, 1.45, 7.23], [4.52, 6.05, 3.66], [10.14, 4.43, 7.25], [9.29, 9.89, 9.26], [9.29, 2.02, 4.35], [2.12, 4.59, 9.3], [1.89, 1.49, 7.42], [3.25, 0.31, 1.3]], "O": [[6.22, 10.27, 9.59], [10.88, 8.83, 1.63], [9.23, 0.78, 8.66], [5.16, 0.89, 7.62], [7.31, 8.82, 5.23], [2.71, 8.53, 9.76], [3.8, 1.5, 3.13], [7.31, 0.83, 3.05], [9.31, 3.73, 9.13], [3.57, 5.91, 8.32], [5.82, 2.86, 2.04], [8.85, 10.11, 0.2], [0.45, 10.79, 6.66], [7.73, 8.96, 2.46], [3.86, 4.46, 2.48], [8.35, 0.49, 5.53], [10.87, 4.93, 5.32], [6.07, 2.65, 4.75], [9.49, 6.31, 1.8], [5.3, 10.8, 1.74], [3.46, 6.01, 5.62], [1.43, 10.61, 0.3], [6.37, 5.86, 2.38], [8.68, 3.13, 6.22], [8.55, 6.45, 4.54], [7.57, 7.89, 10.81], [2.86, 9.44, 2.05], [5.0, 7.95, 0.68], [8.34, 8.57, 7.99], [8.67, 3.91, 3.63], [9.78, 0.28, 3.21], [4.89, 9.22, 7.33], [3.7, 10.92, 10.2], [0.64, 3.61, 10.5], [3.82, 5.0, 11.0], [0.24, 4.38, 2.16], [8.5, 3.92, 0.65], [5.38, 11.0, 4.73], [1.4, 1.33, 2.41], [3.06, 2.91, 8.47], [2.23, 3.74, 4.19], [2.0, 8.37, 6.23], [0.98, 0.74, 9.19], [2.79, 10.58, 8.03], [0.83, 5.58, 7.88], [0.63, 6.91, 3.93], [6.86, 2.42, 8.65], [5.46, 4.22, 7.27], [5.09, 8.04, 3.92], [2.7, 6.8, 2.28], [9.69, 6.56, 9.78], [0.28, 2.02, 4.74], [9.82, 9.1, 4.93], [0.25, 2.74, 7.68], [3.11, 2.38, 0.61], [10.74, 7.77, 6.73], [1.33, 6.25, 10.57], [0.23, 9.16, 9.26], [8.48, 5.92, 7.19], [6.77, 5.47, 9.95], [2.74, 1.24, 5.54], [5.57, 3.14, 10.6], [5.89, 5.78, 5.25], [6.07, 6.95, 7.72], [10.31, 1.61, 0.36], [1.16, 9.82, 4.11]], "Sn": [[8.8, 7.72, 6.14], [8.31, 10.2, 4.0], [7.84, 6.87, 9.0], [1.38, 8.34, 2.72], [10.11, 5.52, 3.54], [10.57, 2.13, 9.48], [7.51, 3.62, 10.05]], "W": [[1.95, 2.0, 4.11], [5.64, 1.32, 3.65], [4.74, 10.51, 8.55], [1.82, 10.12, 9.65], [4.41, 3.53, 0.94], [0.55, 9.32, 5.75], [4.82, 5.85, 7.04]], "Zn": [[1.95, 5.04, 2.63], [0.35, 7.17, 9.01], [4.93, 2.74, 8.54], [9.11, 8.09, 1.12], [5.37, 9.16, 5.49], [7.07, 7.39, 3.53], [6.34, 6.55, 0.57], [7.37, 4.14, 2.17], [4.68, 8.99, 2.37], [0.66, 2.68, 1.2]]}}, "density": {"method": "The volume that VASP's r²SCAN+rVV10 gave after the learned potential's quench.", "known_error": "It was 4% from the measured density (root mean square) in 45 oxide glasses and dense films.", "g_per_cm3": 6.68}, "thermal_conductivity": {"method": "Calculated by the harmonic theory of Allen and Feldman, in r²SCAN+rVV10 without spin, by our plane-wave PAW DFT code. That relaxed the cell's atoms again at its volume, to 0.003 eV/Å, and found its force constants by perturbation theory, at 500 eV and Γ. They were interpolated to 4×4×4 wavevectors, with the long-ranged forces of the Born charges. A mode's diffusivity sums its couplings to the others by the heat flux, and we gave that sum's delta function a Gaussian's standard deviation of 0.97 meV, which is four spacings of the lower half of the modes. The modes have Bose–Einstein statistics, and the structure is frozen at every temperature. Anharmonicity, the long free paths of sound waves, any electrons' heat and a film's interfaces are left out.", "known_error": "It usually reads low, and it failed its check on films. For about 55 bulk oxide glasses at room temperature, it gave a median 0.8 of the measured value, and 0.65 to 1.1 for eight in ten. About a quarter of those were measured as diffusivities, which we multiplied by our own heat capacities. For 19 oxide and nitride films the median was 0.8 too, but that range was 0.5 to 1.6, and it predicted the changes between one laboratory's films no better than assuming none. In–Zn and In–Ga–Zn oxides read 0.45 to 0.75, and no oxide of Hf or Zr could be checked. Other temperatures are nearly unchecked, and the cold values can be much lower still, as Si₃N₄'s was at 100 K.", "at_300_k_w_per_m_k": 0.693, "along_x_y_and_z_at_300_k_w_per_m_k": [0.709, 0.678, 0.692], "by_temperature_w_per_m_k": {"100 K": 0.399, "150 K": 0.518, "200 K": 0.598, "250 K": 0.654, "300 K": 0.693, "400 K": 0.741, "500 K": 0.768, "600 K": 0.784}}, "dielectric_response": {"method": "Perturbation theory in r²SCAN+rVV10 by our DFT code, on a shifted 2×2×2 mesh, with the ions' part from the harmonic modes at Γ. One soft mode can dominate that part in a cell.", "known_error": "These weren't themselves checked against measurements. In 356 oxide cells both constants were a median 2% above those of a method in VASP, whose static constant erred by about 25% against measured oxides. That one was 1.6 to 1.8 times too high for five of nine films with much La or Zr, and only 0.4 to 0.6 of the four highest measured constants, those of Nb₂O₅, SrTa₂O₆, LaLuO₃ and a bismuth borate.", "electronic_dielectric_constant": 4.23, "static_dielectric_constant": 15.5, "mean_born_charges_e": {"In": 3.47, "O": -2.08, "Sn": 4.08, "W": 5.4, "Zn": 2.2}}, "run_times": ["r²SCAN+rVV10 relaxation, perturbation theory with a field and Allen–Feldman sums in our DFT code (104 atoms): 938 s on 16 vCPUs (AMD EPYC)."]}